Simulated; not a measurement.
{"formula": "Sc4Ru2PtIn", "space_group": "R-3m", "property": "relaxed structure and formation energy", "method": {"name": "r²SCAN", "program": "dft", "known_error": "On alloys and other crystals with few anions or none in our tests, it missed measured formation enthalpies by 0.05 eV per atom and volumes by 1.5% on average. Its competing phases and elements may have used any of our builds. Put on one zero, their energies agreed within 0.13 meV per atom in nine of ten, but about one magnetic run in fifty ended in another state."}, "notes": ["A learned potential took the relaxation's first steps, and DFT finished it. No distortion of lower symmetry was looked for, except any that an order of spins or orbitals brings, so the crystal may be unstable against one.", "The values with spin–orbit coupling rest on a further run, with no atom moved. All the others leave it out.", "The hull is built from a list of measured and predicted phases of these elements, in the same method. Most of those were relaxed by a learned potential and then loosely by DFT, which in a few left the potential's cell as it was.", "In our tests the cohesive energies of 22 transition metals missed by 0.4 eV per atom on average, and a compound carries its elements' errors in proportion.", "The states at the Fermi level are averaged over about 0.1 eV.", "A label such as Sc1 counts that element's sites, in the structure's order.", "The formation energy is relative to hcp Sc (ferromagnetic in r²SCAN, unlike the real metal; the moments lower that metal by about 40 meV per Sc atom), hcp Ru, fcc Pt and tetragonal In.", "Our list of phases has no other structure of this formula, so none was compared."], "structure": {"cell": {"a": 4.646, "c": 22.958}, "sites": [["Sc", "6c", 0, 0, 0.1196], ["Sc", "6c", 0, 0, 0.3713], ["Ru", "6c", 0, 0, 0.2494], ["Pt", "3a", 0, 0, 0], ["In", "3b", 0, 0, 0.5]], "relaxed_in": "r²SCAN", "before_relaxation": {"source": "a calculated one from the Alexandria database", "space_group": "R-3m", "cell": {"a": 4.669, "c": 23.036}, "sites": [["Sc", "6c", 0, 0, 0.1196], ["Sc", "6c", 0, 0, 0.3712], ["Ru", "6c", 0, 0, 0.2492], ["Pt", "3a", 0, 0, 0], ["In", "3b", 0, 0, 0.5]]}}, "values": {"formation_energy_eV_per_atom": -0.767, "energy_above_hull_meV_per_atom": 81, "cohesive_energy_eV_per_atom": 5.37, "band_gap_eV": 0.0, "states_at_fermi_level_per_eV_per_atom": 0.31, "unenhanced_sommerfeld_coefficient_mJ_per_K2_per_mol_of_atoms": 0.73, "density_g_per_cm3": 8.03, "volume_Å3_per_atom": 17.88, "magnetic_order": "none", "formation_energy_with_spin_orbit_eV_per_atom": -0.764, "band_gap_with_spin_orbit_eV": 0.0, "states_at_fermi_level_with_spin_orbit_per_eV_per_atom": 0.3, "dimensions_of_bonding": 3, "is_polar": false, "nearest_neighbours_Å": {"Sc–Pt": 2.75, "Sc–Ru": 2.8, "Sc–In": 2.89}, "neighbours": {"Sc1": "1 Pt at 2.75 Å, 4 Ru (3 at 2.80 and 1 at 2.98 Å), 3 In at 2.89 Å and 6 Sc (3 at 3.27 and 3 at 3.44 Å)", "Sc2": "4 Ru (1 at 2.80 and 3 at 2.88 Å), 3 Pt at 2.82 Å, 1 In at 2.95 Å and 6 Sc (3 at 3.20 and 3 at 3.27 Å)", "Ru": "8 Sc (4 at 2.80, 3 at 2.88 and 1 at 2.98 Å), 3 In at 3.29 Å and 3 Pt at 3.30 Å", "Pt": "8 Sc (2 at 2.75 and 6 at 2.82 Å) and 6 Ru at 3.30 Å", "In": "8 Sc (6 at 2.89 and 2 at 2.95 Å) and 6 Ru at 3.29 Å"}, "lowest_mixture_of_other_formulas": [{"formula": "Sc2RuIn", "space_group": "P4/mmm", "share_of_atoms": 0.5, "formation_energy_eV_per_atom": -0.655}, {"formula": "Sc2RuPt", "space_group": "P4/mmm", "share_of_atoms": 0.5, "formation_energy_eV_per_atom": -1.041, "structure_is_from": "Alexandria"}], "energy_above_that_mixture_meV_per_atom": 81}, "notes_on_the_results": {"notes": ["No lower state came from starting with parallel or opposed spins."]}, "run_times": {"relaxation_and_ground_state": ["The learned potential PET-MAD, first guess at the structure, which DFT may not use (8 atoms): 12 s on 4 vCPUs (AMD EPYC).", "r²SCAN single point, 9 runs: from 10 s (8 atoms, 256 k-points, light settings) to 26 s (16 atoms, 128 k-points, spin-polarised, light settings) on 4 vCPUs, summing to 2.9 min.", "r²SCAN single point, 2 runs (16 atoms, 128 k-points, spin-polarised, light settings): 17 to 26 s each on 16 vCPUs.", "r²SCAN relaxation (8 atoms, 256 k-points, 5 steps): 14 s on 4 vCPUs (AMD EPYC).", "r²SCAN single point with band energies (8 atoms, 338 k-points, bands at 154 k-points): 21 s on 4 vCPUs (AMD EPYC).", "r²SCAN single point with density of states (8 atoms, 196 k-points, 1,568-point k-mesh for the density of states): 31 s on 4 vCPUs (Intel Xeon).", "r²SCAN+SOC single point with density of states (8 atoms, 196 k-points, 1,568-point k-mesh for the density of states): 23 s on 16 vCPUs (AMD EPYC).", "Together these used 35 vCPU-minutes."]}}